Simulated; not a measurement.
{"formula": "CrTe2", "space_group": "P-3m1", "property": "relaxed structure and ground state", "method": {"name": "vdW-DF-cx", "program": "VASP 6.6.1", "in_general": "The crystal is relaxed with density functional theory in VASP, a plane-wave PAW code, using vdW-DF-cx, a nonlocal van der Waals functional, with spin. DFT starts from a learned potential's guess (PET-MAD or PET-OMat) where that lies near the starting structure, and from the starting structure too where the guess goes far. A few collinear magnetic orders are tried wherever a moment survives, and the relaxation keeps the starting symmetry unless such an order lowers it. All this is at 0 K, for perfectly ordered crystals, without zero-point energy, spin–orbit coupling or a Hubbard U. VASP gives the energies, forces and stresses, and our own optimiser moves the atoms and the cell, with the stress corrected for the finite cutoff.", "caveats": ["This functional's exchange is a GGA's, which makes a magnetic insulator's gap far too narrow, or closes it. In our test rev-vdW-DF2 gave NiCl₂ 1.0 eV, where HSE06 gave 4.2.", "The ground state's runs didn't search the filling of the open d or f shell, so a state of lower energy, perhaps with a gap, may have been missed."]}, "notes": ["This functional's exchange is a GGA's, which makes a magnetic insulator's gap far too narrow, or closes it. In our test rev-vdW-DF2 gave NiCl₂ 1.0 eV, where HSE06 gave 4.2."], "caution": "Some of these results are doubtful; see the notes after them.", "values": {"volume_Å3_per_atom": 24.68, "density_g_per_cm3": 6.89, "formation_energy_eV_per_atom": -0.165, "band_gap_eV": 0.0, "magnetic_order": "ferromagnetic", "net_spin_moment_μB_per_formula_unit": 2.43, "largest_atomic_spin_moment_μB": 2.64}, "structure": {"cell": {"a": 3.77, "c": 6.016}, "sites": [["Cr", "1a", 0, 0, 0], ["Te", "2d", "1/3", "2/3", 0.2581]], "relaxed_in": "vdW-DF-cx", "starting_structure": "a calculated one from the Materials Project", "before_relaxation": {"space_group": "P-3m1", "cell": {"a": 3.863, "c": 6.2}, "sites": [["Cr", "1a", 0, 0, 0], ["Te", "2d", "1/3", "2/3", 0.2479]]}}, "notes_on_the_results": {"notes": ["Relaxed CrTe₂: space group P-3m1, 3 atoms in the primitive cell, 24.68 Å³ per atom, 6.89 g/cm³", "Neighbours: Cr has 6 Te at 2.67 Å [CrTe₆ octahedron]. Te has 3 Cr at 2.67 Å. The shortest Cr–Cr distance is 3.77 Å.", "The strongest bonds, judged by their lengths, form layers, and the shortest contact between those is Te–Te at 3.63 Å.", "Formation energy: −0.165 eV per atom, from antiferromagnetic bcc Cr (space group Im-3m) and trigonal Te (space group P3_121).", "Magnetism: undecided, since the lowest states are too close to rank with confidence. One has opposed spins and no net moment, and the results here are for another, which is ferromagnetic, with a net moment of 2.43 μB per formula unit (μ₀M = 0.382 T). The moments within atomic spheres, whose radii are about 0.4 of each atom's shortest bond and so grow with it, are Cr 2.64, Te −0.14 μB.", "This is the lowest state found from eight collinear starts. On the structure relaxed from parallel spins, rougher runs with fewer k-points give the states these energies in meV per Cr, by the share of Cr–Cr pairs that are opposed: parallel, 0; none at 3.76 Å, half at 6.03 Å and none at 6.51 Å, +8.8; none at 3.76 Å, all at 6.03 Å and none at 6.51 Å, +22; 2/3 at 3.76 Å, none at 6.03 Å and 1/3 at 6.51 Å, +63. With each relaxed and with the full k-points, the best other state lies 3.4 meV per Cr higher. The list leaves out further states, from +66 up.", "Band gap (vdW-DF-cx): none, so it is a metal. The density of states at the Fermi level, averaged over about 0.1 eV, is 0.50 per eV per atom. Its spin polarisation is 48%, in favour of the majority spin."]}, "run_times": {"this_calculation": ["VASP, vdW-DF-cx single point, 11 runs (light settings): from 21 s (3 atoms, 75 k-points, spin-polarised) to 3.3 min (12 atoms, 144 k-points, spin-polarised) on 16 vCPUs, summing to 15 min.", "The learned potential PET-OMat, finite-difference Hessian to precondition DFT's relaxation, 6 runs: from 9 s (3 atoms) to 12 s (6 atoms) on 4 vCPUs (AMD EPYC), summing to 65 s.", "VASP, vdW-DF-cx relaxation, 7 runs (spin-polarised): from 4.3 min (3 atoms, 288 k-points, 6 steps) to 36 min (12 atoms, 576 k-points, 3 steps) on 16 vCPUs, summing to 85 min.", "VASP, vdW-DF-cx single point with band energies (3 atoms, 2,304 k-points, bands at 190 k-points, spin-polarised): 2.1 min on 16 vCPUs (AMD EPYC).", "Together these used 27 vCPU-hours."]}}